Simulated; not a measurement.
{"material": "amorphous SiO₂/largely crystalline HfO₂ with an oxide layer of Na", "family": "dipole layers between amorphous silica and largely crystalline hafnia", "design": {"dopant": "Na", "codopant": null, "share": 50}, "added_cations_1e14_per_cm2": {"Na": 7.26}, "method": "Learned potentials made this structure. NEP89 quenched the two films, and PET-MAD relaxed them, and then, with every mass set to 25 u, melted the middle of the stack at 5000 K, held it at 3200 K for 4.5 ps, cooled it to 1400 K in 9 ps and then to 100 K, and relaxed it. r²SCAN at 500 eV (PAW, Γ point, dipole correction) then relaxed it for up to 12 steps, towards 0.12 eV/Å. Atoms tagged 0 stayed where the potentials put them, and those tagged 2 moved as one body. The undoped stacks' and crystalline oxides' values were calculated beforehand in the DFT code, with the same PAW files. A threshold shift is the vacuum step of a blank, which is the same stack with a layer of HfO₂, less this stack's.", "check_against_measurements": "This method missed its check: for six elements, differences between mean shifts were 0.32 V off, where 0.25 was allowed and predicting no change gives 0.44. That supports a large change's direction, and not its size. The other quantities are unchecked. No measured shift was compared for Na.", "limits": "There is no silicon channel, gate metal or fixed charge, and the layer was put at the interface by hand. The potentials have no explicit long-range electrostatics. PET-MAD's energies favour large dipoles more than r²SCAN's do, so it probably exaggerates differences between layers. The slab's free faces can set its gap. The melt's height is fixed by an assumed volume for each oxide, which the added thickness mostly repeats.", "note": "This is one small glass. Its step scatters from glass to glass by 0.6 to 1.2 V, depending on the layer, so only the mean of many is a prediction. A state's shares are as the DFT code divides it among the atoms, and another division would give other shares.", "zero_of_the_shifts": "The blank only adds HfO₂ to HfO₂, which should shift nothing, yet its vacuum step lies 0.26 ± 0.05 V from that of the stack with no layer, for an unknown cause. So the zero of these shifts is unsure by about that much, and those from the blank were mostly more negative than the measured ones.", "threshold_shift_of_all_cells_V": {"mean": -1.595, "standard_error": 0.097, "cells": 127, "mean_from_the_stack_with_no_layer": -1.33}, "r2SCAN": {"vacuum_step_hafnia_less_silica_eV": 0.728, "slab_gap_eV": 3.562, "highest_filled_state_shares": {"O": 0.95, "Si": 0.02, "Hf": 0.02, "Na": 0.01}, "lowest_empty_state_shares": {"O": 0.68, "Si": 0.22, "Hf": 0.0, "Na": 0.1}, "threshold_shift_V": -2.094, "largest_force_left_eV_per_angstrom": 0.084, "dopants": {"Na": {"effective_coordination_number": 3.83, "oxygen_bond_angstrom": 2.332, "share_of_its_oxygens_on_Si": 0.67, "share_of_its_oxygens_on_Hf": 0.41}}, "Si_O_Si_bridges": 43, "oxygens_on_one_Si": 10, "O_O_bonds": 0}, "structure_from_the_learned_potentials": {"cell_angstrom": [10.5, 10.5, 28.0], "elements": "O O O O O Si Si O Si Si Si Si O O O O O O Si O O O Si O Si Si O Si Si O O O O O O Si O O O O Si O O O O Si Si Si O O O Si Si Si O O O O O O O Si O O O Si O O Si Si O O Hf O O O Hf Hf O O O O Hf O O Hf O O Hf O Hf O O O Hf O O O O O Hf Hf O O O O O O O Hf O O O O O O O Hf Hf Hf Hf O O O O O Hf O O Hf Hf O O Hf Hf O O Hf Hf O Hf Hf O O Na O Na O Na Na O Na Na O Na Na", "tags": "000111011101001011000011101100111010001100010100101011000010011110001111122112112121112111222211122221122222211211121122211122222212112112111221111111111111", "positions_angstrom": [[0.65, 7.372, 8.603], [7.923, 1.244, 8.832], [8.606, 9.774, 5.819], [1.031, 10.432, 14.338], [2.849, 10.298, 10.977], [8.06, 6.375, 9.918], [7.054, 9.508, 6.261], [6.735, 6.413, 10.925], [8.376, 2.804, 9.212], [5.572, 5.456, 11.531], [3.577, 5.791, 7.194], [3.771, 8.993, 11.39], [9.646, 9.429, 8.126], [1.666, 3.479, 5.267], [8.94, 7.774, 10.148], [0.365, 2.667, 7.365], [0.22, 3.645, 12.324], [0.43, 9.372, 10.429], [6.63, 6.561, 6.997], [2.725, 1.775, 6.888], [2.504, 6.864, 6.594], [7.392, 6.573, 8.441], [1.611, 0.237, 15.763], [0.921, 1.376, 11.297], [7.04, 2.95, 12.003], [6.426, 0.661, 8.569], [5.738, 0.335, 9.981], [9.639, 3.553, 13.592], [10.016, 9.482, 6.558], [9.395, 3.806, 5.494], [9.036, 5.192, 10.185], [9.255, 5.139, 13.884], [4.98, 9.768, 12.228], [0.58, 0.2, 6.375], [6.038, 1.697, 12.213], [1.262, 1.297, 7.378], [8.175, 3.65, 7.807], [7.003, 2.709, 5.568], [7.319, 3.122, 10.41], [4.489, 4.732, 10.534], [0.353, 3.848, 6.218], [1.536, 0.612, 8.807], [5.041, 6.431, 7.285], [2.92, 8.231, 12.579], [3.737, 4.37, 6.448], [3.095, 6.615, 12.7], [5.783, 1.675, 5.877], [3.136, 2.977, 5.883], [8.381, 2.734, 12.911], [4.432, 2.27, 5.15], [1.49, 3.646, 17.08], [7.929, 3.869, 6.22], [2.906, 4.974, 10.181], [1.426, 0.152, 10.35], [6.676, 9.743, 7.834], [6.801, 7.912, 6.092], [5.627, 1.62, 7.511], [6.175, 0.134, 5.435], [4.743, 6.361, 12.593], [0.434, 5.36, 6.835], [0.163, 8.031, 6.142], [10.14, 8.462, 9.33], [9.875, 2.721, 9.83], [6.288, 4.316, 12.442], [4.175, 8.053, 10.222], [0.928, 6.899, 7.048], [2.892, 5.455, 8.625], [7.207, 5.324, 6.11], [6.218, 0.176, 11.596], [0.563, 2.931, 10.896], [1.889, 3.678, 10.281], [2.346, 5.986, 11.33], [10.106, 2.704, 17.201], [1.433, 0.162, 20.837], [10.178, 8.267, 22.848], [6.664, 6.667, 19.069], [6.594, 7.689, 17.21], [3.181, 1.579, 21.321], [0.618, 0.904, 16.922], [10.177, 9.381, 18.829], [6.682, 0.209, 22.792], [8.59, 4.127, 16.898], [10.179, 6.827, 21.324], [5.008, 9.046, 17.444], [4.702, 3.956, 16.97], [8.555, 5.322, 18.711], [4.929, 7.942, 21.034], [3.119, 1.347, 18.978], [1.285, 10.414, 18.725], [2.84, 1.33, 15.774], [4.93, 9.415, 22.422], [8.441, 5.414, 20.838], [3.18, 0.21, 22.794], [8.427, 7.94, 21.036], [3.278, 2.629, 17.347], [5.134, 1.491, 17.253], [6.642, 3.913, 15.316], [6.676, 8.268, 22.85], [4.93, 2.693, 21.03], [6.681, 5.458, 22.793], [4.93, 4.165, 22.421], [1.42, 5.191, 18.702], [8.3, 1.606, 17.236], [10.183, 5.458, 22.797], [3.18, 5.46, 22.795], [3.181, 8.27, 22.848], [8.441, 0.162, 20.838], [1.432, 5.412, 20.838], [10.182, 0.208, 22.795], [7.911, 5.389, 15.376], [10.171, 2.948, 14.97], [8.43, 2.691, 21.035], [3.216, 6.594, 19.245], [3.04, 9.303, 19.072], [6.702, 6.98, 15.219], [1.429, 7.94, 21.037], [8.398, 6.545, 17.05], [3.18, 7.882, 17.642], [3.178, 6.83, 21.323], [6.678, 6.829, 21.324], [1.43, 9.415, 22.423], [4.739, 6.566, 17.165], [6.678, 4.082, 18.675], [1.65, 6.537, 17.209], [4.935, 0.166, 20.837], [10.182, 3.018, 22.845], [8.43, 9.414, 22.423], [6.678, 3.019, 22.847], [1.433, 2.69, 21.034], [1.432, 4.164, 22.422], [8.527, 0.153, 18.694], [3.182, 3.018, 22.847], [7.723, 9.243, 17.581], [4.857, 5.197, 18.686], [6.679, 1.581, 21.322], [10.181, 6.487, 19.223], [6.661, 0.924, 19.267], [8.433, 4.164, 22.422], [4.833, 0.104, 18.695], [10.235, 1.439, 19.157], [6.641, 2.887, 17.056], [10.181, 1.577, 21.321], [4.931, 5.415, 20.836], [3.17, 4.068, 18.965], [2.978, 0.692, 13.334], [10.17, 4.034, 18.786], [6.592, 8.1, 12.977], [1.976, 9.41, 16.746], [10.467, 5.96, 11.764], [9.656, 0.127, 12.961], [2.601, 5.947, 14.016], [1.23, 5.1, 15.366], [4.677, 5.4, 15.07], [7.588, 10.026, 11.996], [10.223, 7.855, 17.303], [4.612, 8.638, 8.284]]}, "structure_after_r2SCAN": {"cell_angstrom": [10.5, 10.5, 28.0], "elements": "O O O O O Si Si O Si Si Si Si O O O O O O Si O O O Si O Si Si O Si Si O O O O O O Si O O O O Si O O O O Si Si Si O O O Si Si Si O O O O O O O Si O O O Si O O Si Si O O Hf O O O Hf Hf O O O O Hf O O Hf O O Hf O Hf O O O Hf O O O O O Hf Hf O O O O O O O Hf O O O O O O O Hf Hf Hf Hf O O O O O Hf O O Hf Hf O O Hf Hf O O Hf Hf O Hf Hf O O Na O Na O Na Na O Na Na O Na Na", "tags": "000111011101001011000011101100111010001100010100101011000010011110001111122112112121112111222211122221122222211211121122211122222212112112111221111111111111", "positions_angstrom": [[0.65, 7.372, 8.603], [7.923, 1.244, 8.832], [8.606, 9.774, 5.819], [0.746, 10.368, 14.022], [2.8, 10.354, 10.97], [7.987, 6.406, 9.952], [7.054, 9.508, 6.261], [6.61, 6.494, 10.884], [8.312, 2.815, 9.201], [5.47, 5.501, 11.488], [3.577, 5.791, 7.194], [3.678, 9.016, 11.353], [9.646, 9.429, 8.126], [1.666, 3.479, 5.267], [8.915, 7.778, 10.138], [0.365, 2.667, 7.365], [0.154, 3.676, 12.266], [0.414, 9.362, 10.417], [6.63, 6.561, 6.997], [2.725, 1.775, 6.888], [2.504, 6.864, 6.594], [7.392, 6.573, 8.441], [1.266, 0.182, 15.469], [0.836, 1.398, 11.252], [6.894, 2.973, 11.873], [6.426, 0.661, 8.569], [5.656, 0.341, 9.93], [9.469, 3.53, 13.427], [10.016, 9.482, 6.558], [9.395, 3.806, 5.494], [8.911, 5.201, 10.285], [9.04, 5.091, 13.729], [4.888, 9.773, 12.193], [0.58, 0.2, 6.375], [5.881, 1.736, 12.118], [1.262, 1.297, 7.378], [8.175, 3.65, 7.807], [7.003, 2.709, 5.568], [7.14, 3.141, 10.274], [4.416, 4.705, 10.52], [0.353, 3.848, 6.218], [1.536, 0.612, 8.807], [5.041, 6.431, 7.285], [2.805, 8.25, 12.51], [3.737, 4.37, 6.448], [2.938, 6.636, 12.614], [5.783, 1.675, 5.877], [3.136, 2.977, 5.883], [8.282, 2.691, 12.662], [4.432, 2.27, 5.15], [1.093, 3.602, 16.814], [7.929, 3.869, 6.22], [2.842, 4.958, 10.158], [1.369, 0.165, 10.35], [6.676, 9.743, 7.834], [6.801, 7.912, 6.092], [5.627, 1.62, 7.511], [6.175, 0.134, 5.435], [4.581, 6.355, 12.532], [0.434, 5.36, 6.835], [0.163, 8.031, 6.142], [10.128, 8.452, 9.329], [9.802, 2.769, 9.81], [6.242, 4.372, 12.359], [4.07, 8.093, 10.166], [0.928, 6.899, 7.048], [2.892, 5.455, 8.625], [7.207, 5.324, 6.11], [6.093, 0.2, 11.55], [0.504, 2.951, 10.859], [1.84, 3.657, 10.227], [2.233, 6.007, 11.231], [9.725, 2.619, 16.97], [1.007, 0.096, 20.514], [9.752, 8.201, 22.524], [6.242, 6.605, 18.753], [6.198, 7.608, 16.9], [2.754, 1.513, 20.998], [0.261, 0.836, 16.616], [9.77, 9.314, 18.502], [6.256, 0.143, 22.469], [8.226, 4.035, 16.62], [9.752, 6.761, 21.001], [4.619, 8.975, 17.142], [4.315, 3.881, 16.681], [8.164, 5.238, 18.418], [4.503, 7.876, 20.71], [2.697, 1.269, 18.664], [0.887, 10.325, 18.416], [2.473, 1.297, 15.465], [4.504, 9.349, 22.099], [8.015, 5.348, 20.515], [2.754, 0.144, 22.47], [8.001, 7.874, 20.713], [2.877, 2.582, 17.072], [4.715, 1.418, 16.949], [6.288, 3.796, 15.044], [6.25, 8.202, 22.527], [4.503, 2.627, 20.707], [6.255, 5.392, 22.47], [4.504, 4.099, 22.098], [1.017, 5.135, 18.398], [7.916, 1.509, 16.901], [9.757, 5.392, 22.474], [2.754, 5.394, 22.472], [2.755, 8.204, 22.525], [8.015, 0.096, 20.515], [1.006, 5.346, 20.515], [9.756, 0.142, 22.472], [7.55, 5.284, 15.105], [9.914, 2.833, 14.77], [8.004, 2.625, 20.712], [2.807, 6.522, 18.917], [2.634, 9.217, 18.76], [6.355, 6.885, 14.913], [1.003, 7.874, 20.714], [7.987, 6.451, 16.756], [2.788, 7.807, 17.322], [2.752, 6.764, 21.0], [6.251, 6.763, 21.001], [1.004, 9.349, 22.1], [4.345, 6.494, 16.842], [6.283, 4.012, 18.374], [1.238, 6.487, 16.9], [4.509, 0.1, 20.514], [9.756, 2.952, 22.522], [8.004, 9.348, 22.1], [6.252, 2.953, 22.523], [1.007, 2.624, 20.71], [1.006, 4.098, 22.099], [8.11, 0.068, 18.372], [2.756, 2.952, 22.524], [7.326, 9.167, 17.236], [4.458, 5.133, 18.382], [6.253, 1.515, 20.999], [9.769, 6.426, 18.896], [6.246, 0.871, 18.924], [8.007, 4.098, 22.099], [4.412, 0.032, 18.381], [9.811, 1.365, 18.823], [6.25, 2.779, 16.79], [9.755, 1.511, 20.998], [4.505, 5.349, 20.513], [2.779, 3.998, 18.675], [2.756, 0.788, 13.216], [9.776, 3.96, 18.538], [6.435, 8.159, 12.976], [1.623, 9.35, 16.419], [10.366, 5.997, 11.83], [9.378, 0.27, 12.908], [2.353, 5.953, 13.882], [0.874, 5.088, 15.131], [4.363, 5.294, 14.865], [7.47, 10.059, 11.919], [9.8, 7.778, 16.983], [4.58, 8.679, 8.254]]}, "run_times": ["melt and quench of 2 cells with the learned potential PET-MAD, 64 runs (156 atoms): 2,113 to 5,849 s each on 4 vCPUs (AMD EPYC, Intel Xeon).", "r²SCAN relaxation, 127 runs (156 atoms): 108 to 734 s each on 16 vCPUs (AMD EPYC, Intel Xeon).", "HSE06 single point, 4 runs (156 atoms): 373 to 751 s each on 16 vCPUs (AMD EPYC, Intel Xeon)."]}